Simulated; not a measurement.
{"material": "amorphous Ag₁₈Te₇₁Se₁₁", "family": "selector and phase-change alloys", "design": {"base": "Te", "second": "Se", "second_percent": 11, "third": "Ag", "third_percent": 18, "fourth": null, "fourth_percent": 0}, "nominal_atomic_percent": {"Ag": 18.0, "Se": 11.0, "Te": 71.0}, "method": "One cell of this glass, which learned potentials quenched from the melt and DFT then relaxed. One cell's values scatter about the glass's. The melts were cooled under a load, which was chosen to bring six trial glasses near their measured densities. So fast a quench leaves more disorder than a real glass has, and the composition may really crystallise or unmix. VASP then calculated the cells in r²SCAN+rVV10 at one k-point, without spin. A cell counts as relaxed if no force is over 0.15 eV/Å. A learned potential proposes how the ions follow a strain or a field, and directions in which it slides are pinned. That can leave one cell's modulus a fifth too high. The moduli are Voigt's averages, an upper bound. Neighbours are counted within 0.4 Å of the sum of their covalent radii but not across four-membered rings, and their means are over the atoms. The mean bond length averages each kind of bond's median. The formation energy is from the elements' crystals and molecules, whose runs had their own cutoff and k-meshes, with no correction. The electrons' responses are plain r²SCAN's. The spectrum is of independent electrons on a finer mesh, with the empty bands raised by HSE06's shift. Tauc's line is fitted where α is 100,000 to 400,000 per cm. The index is at 1550 nm, from that spectrum alone. The index leaves out the defects' absorption, below the Tauc gap or under 0.25 eV in r²SCAN. A nearly gapless cell's index can be a fifth from the others'.", "check_against_measurements": {"summary": "Against measurements on chalcogenide films and glasses, this method's mean error, and its root-mean-square error in a change, were: density 3% low and 4% (32 cases, and 1 with no value); Young's modulus 14% low and 20% (32 cases); index 7% high and 11% (18 cases); dielectric constant κ 4% high and 24% (8 cases, and 2 with no value); Tauc gap 22% low and 29% (27 cases). Over amorphous materials of all sorts, they were 1% high and 2% for 50 bond lengths, and 1% high and 13% for 53 coordination numbers. Between like materials the Tauc gap did no better than predicting no change. There were too few cases to judge dielectric constant κ. No formation energy or thermal conductivity was compared.", "properties": {"density": {"bar": "met", "least_change_taken_as_resolved": "10%"}, "Young's modulus": {"bar": "missed, with an error in a change of 20%, against a bar of 13% and 44% for predicting no change", "least_change_taken_as_resolved": "22%"}, "refractive index": {"bar": "missed, with an error in a change of 11%, against a bar of 3.5% and 22% for predicting no change", "least_change_taken_as_resolved": "13%"}, "mean bond length": {"bar": "missed, with an error in a change of 2.7% among films, against a bar of 2% and 22% for predicting no change", "least_change_taken_as_resolved": "4%"}, "mean coordination number": {"bar": "missed, with an error in a change of 13% (15% among films), against a bar of 10% and 69% for predicting no change", "least_change_taken_as_resolved": "17%"}}, "failed": {"Tauc gap, between like materials": "an error in a change of 29%, against a bar of 9% and 24% for predicting no change"}}, "atoms_in_the_cell": {"Ag": 18, "Se": 11, "Te": 71}, "density_g_per_cm3": 6.347, "youngs_modulus_gpa": 23.941, "mean_coordination": 3.3, "mean_bond_length_angstrom": 2.845, "formation_energy_ev_per_atom": 0.067, "refractive_index": 5.413, "bulk_modulus_gpa": 26.787, "shear_modulus_gpa": 8.86, "hse06_gap_between_levels_at_gamma_ev": 0.392, "failures": ["It gave no response to a field. Its gap in r²SCAN is under 0.25 eV, which is too narrow for a finite field."], "structure_from_the_learned_potential": {"cubic_cell_side_angstrom": 14.454, "positions_angstrom": {"Ag": [[4.9, 3.304, 0.204], [6.471, 4.032, 8.887], [1.019, 2.288, 2.941], [10.467, 3.012, 3.212], [7.447, 6.136, 13.643], [10.243, 12.913, 9.736], [11.043, 2.695, 8.917], [4.072, 2.416, 2.847], [5.542, 9.254, 5.327], [7.513, 14.401, 1.665], [0.491, 4.271, 7.51], [10.948, 4.501, 12.103], [5.296, 12.607, 6.658], [8.537, 9.247, 1.77], [11.031, 9.154, 3.259], [9.785, 7.95, 6.623], [14.359, 5.102, 2.908], [1.969, 0.497, 12.668]], "Se": [[12.142, 8.844, 5.738], [2.31, 2.901, 0.618], [4.757, 4.998, 12.516], [2.611, 4.393, 3.913], [9.282, 11.498, 13.194], [8.911, 12.122, 1.92], [1.821, 10.601, 7.813], [14.406, 13.458, 13.779], [5.171, 0.247, 9.735], [5.755, 6.744, 2.709], [14.43, 1.411, 5.198]], "Te": [[5.565, 8.68, 7.987], [2.726, 13.811, 10.068], [4.543, 10.645, 3.206], [6.172, 12.343, 11.132], [13.296, 5.239, 5.504], [2.929, 3.412, 6.441], [2.106, 5.484, 1.194], [8.356, 3.59, 12.681], [4.609, 8.557, 11.706], [8.346, 9.334, 4.531], [8.471, 1.196, 4.022], [2.947, 10.505, 12.774], [0.142, 9.376, 3.44], [1.256, 11.99, 5.595], [13.797, 2.86, 9.574], [3.322, 14.242, 3.06], [8.717, 4.204, 7.094], [12.735, 12.539, 12.091], [5.818, 0.705, 14.162], [2.341, 2.597, 10.723], [6.882, 4.716, 1.643], [12.853, 7.372, 1.989], [13.579, 5.27, 11.294], [0.257, 11.455, 1.25], [11.93, 1.784, 12.016], [13.328, 7.382, 9.478], [7.301, 9.938, 12.266], [11.214, 5.475, 0.459], [10.851, 0.309, 14.106], [14.064, 8.236, 13.869], [11.891, 11.235, 6.718], [12.938, 2.986, 1.556], [10.932, 5.633, 8.09], [2.936, 14.144, 6.104], [9.929, 6.683, 10.586], [14.224, 14.442, 8.419], [11.232, 10.348, 9.307], [9.622, 5.68, 3.154], [8.515, 1.91, 9.95], [0.066, 11.887, 9.941], [9.656, 7.805, 14.158], [7.214, 6.108, 10.737], [5.956, 13.03, 3.872], [6.342, 2.953, 4.37], [4.183, 11.091, 8.753], [4.31, 5.682, 7.522], [1.669, 6.614, 8.633], [2.241, 5.315, 11.794], [11.894, 13.253, 3.956], [14.263, 2.639, 13.53], [3.427, 7.262, 4.957], [0.12, 13.685, 3.159], [12.162, 2.633, 5.39], [11.506, 14.44, 7.822], [3.576, 13.659, 0.153], [9.039, 2.244, 0.637], [8.678, 13.675, 11.837], [6.089, 10.194, 0.604], [2.509, 8.328, 2.408], [8.565, 9.438, 8.698], [8.242, 0.713, 7.32], [11.552, 11.582, 1.7], [8.691, 12.119, 4.659], [7.959, 12.169, 7.733], [11.74, 9.73, 13.177], [7.828, 6.201, 5.319], [5.195, 2.659, 11.075], [5.123, 7.612, 14.446], [0.796, 7.757, 6.1], [0.876, 9.295, 11.362], [5.584, 1.816, 6.962]]}}, "structure_relaxed_by_dft": {"cubic_cell_side_angstrom": 14.589, "positions_angstrom": {"Ag": [[5.012, 3.382, 0.167], [6.36, 3.995, 8.914], [1.105, 2.273, 3.02], [10.522, 3.223, 3.042], [7.501, 6.409, 13.825], [10.438, 13.191, 9.9], [11.138, 3.002, 9.293], [4.204, 2.451, 2.715], [5.462, 9.196, 5.266], [7.637, 14.573, 1.912], [0.518, 4.201, 7.6], [11.039, 4.625, 11.908], [5.041, 12.898, 7.031], [8.602, 9.423, 1.734], [11.13, 9.318, 3.17], [9.931, 8.029, 6.375], [0.093, 5.156, 3.024], [2.056, 0.33, 12.732]], "Se": [[12.177, 9.172, 5.634], [2.387, 2.92, 0.651], [4.862, 4.948, 12.541], [2.685, 4.313, 4.035], [9.388, 11.484, 13.368], [9.015, 12.265, 2.016], [1.762, 10.65, 7.767], [14.506, 13.664, 13.89], [5.241, 0.028, 9.791], [5.851, 6.857, 2.775], [14.493, 1.387, 5.218]], "Te": [[5.688, 8.551, 7.922], [2.818, 13.568, 10.301], [4.454, 10.714, 3.22], [6.2, 12.371, 11.341], [13.461, 5.267, 5.617], [3.031, 3.395, 6.464], [2.059, 5.479, 1.037], [8.47, 4.024, 12.579], [4.648, 8.657, 11.893], [8.236, 9.437, 4.504], [8.61, 1.428, 4.072], [2.877, 10.412, 13.144], [0.181, 9.55, 3.51], [1.389, 12.012, 5.527], [13.956, 2.692, 9.639], [3.352, 14.444, 3.094], [8.862, 4.09, 7.437], [12.906, 12.645, 12.194], [6.0, 0.767, 14.51], [2.415, 2.359, 10.722], [6.941, 4.801, 1.687], [13.017, 7.407, 2.097], [13.636, 5.394, 11.538], [0.257, 11.552, 1.213], [12.045, 1.806, 12.314], [13.476, 7.345, 9.533], [7.367, 9.988, 12.46], [11.268, 5.546, 0.691], [10.87, 0.406, 14.388], [14.175, 8.313, 14.194], [11.917, 11.626, 6.542], [13.139, 3.003, 1.759], [11.253, 5.675, 8.024], [2.831, 14.29, 6.229], [9.864, 7.009, 10.401], [14.219, 0.075, 8.352], [11.43, 10.669, 9.221], [9.765, 5.889, 3.513], [8.752, 1.841, 10.286], [0.092, 11.901, 10.099], [9.816, 7.881, 14.405], [7.228, 6.171, 10.761], [5.923, 13.119, 3.793], [6.425, 3.091, 4.259], [4.062, 10.873, 8.884], [4.428, 5.832, 7.59], [1.73, 6.595, 8.675], [2.428, 5.063, 11.69], [12.098, 13.592, 3.838], [14.262, 2.854, 13.759], [3.35, 7.269, 4.984], [0.25, 13.741, 3.023], [12.28, 2.655, 5.272], [11.522, 0.048, 7.786], [3.661, 13.888, 0.176], [9.026, 2.422, 0.398], [8.744, 13.66, 11.978], [6.093, 10.259, 0.652], [2.489, 8.356, 2.468], [9.005, 9.355, 8.776], [8.291, 0.636, 7.543], [11.605, 11.758, 1.777], [8.631, 12.173, 4.748], [7.689, 12.486, 7.672], [11.881, 9.796, 13.367], [7.964, 6.077, 5.667], [5.294, 2.418, 11.032], [5.167, 7.664, 0.026], [0.774, 7.795, 6.187], [0.885, 9.443, 11.479], [5.684, 1.952, 6.967]]}}, "run_times": ["melt and quench on the learned potential PET-MAD-S 1.6 (with VASP's single points, to correct its pressure), 6 runs (100 atoms): 4,589 to 6,409 s each on 4 vCPUs (AMD EPYC).", "r²SCAN+rVV10 relaxation in VASP, 6 runs (100 atoms): 1,161 to 2,376 s each on 16 vCPUs (AMD EPYC, Intel Xeon).", "a step, with no result, 4 runs: 88 to 155 s each on 16 vCPUs (AMD EPYC, Intel Xeon).", "r²SCAN+rVV10 elastic constants in VASP, 6 runs (100 atoms): 1,270 to 2,158 s each on 16 vCPUs (AMD EPYC).", "HSE06 levels in VASP, 4 runs (100 atoms): 291 to 423 s each on 16 vCPUs (AMD EPYC, Intel Xeon).", "r²SCAN optical spectrum in VASP, 4 runs (100 atoms): 694 to 1,023 s each on 16 vCPUs (AMD EPYC)."]}